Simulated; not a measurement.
{"formula": "CaSnIrO6", "space_group": "P-31c", "property": "surface energy and band edges", "of": {"face": "(0 0 0 1)", "terminations": ["3 O, with SnIr at 1.07 Å beneath it as cut", "Ca, with 3 O at 1.39 Å beneath it as cut"]}, "method": {"name": "r²SCAN on a slab", "program": "dft"}, "notes": ["The cut breaks 12.4 Ca–O (2.38 to 2.39 Å) bonds per nm², for the two new faces together.", "The slab's two sides differ, so its energy and stress are their means, and any pair of numbers is in the order of the terminations.", "The slab is bare and stoichiometric. A learned potential (PET-OMat) chose its cut.", "The values leave out spin–orbit coupling.", "The remaining notes are on the crystal's structure and ground state.", "The magnetic orders were compared without spin–orbit coupling, which is strong on Ir, and can change which is lowest.", "r²SCAN can choose the wrong magnetic order, or give one to a crystal that really has none."], "caution": "Some of these results are doubtful; see the notes after them.", "structure": {"cell": {"a": 5.291, "c": 9.866}, "sites": [["Ca", "2b", 0, 0, 0], ["Sn", "2c", "1/3", "2/3", 0.25], ["Ir", "2d", "2/3", "1/3", 0.25], ["O", "12i", 0.0196, 0.3752, 0.6412]], "relaxed_in": "r²SCAN", "starting_structure": "a calculated one from the Alexandria database", "slab": {"atoms": 108, "thickness_A": 29.6, "surface_cell": {"a": 5.3, "b": 9.16, "gamma": 90.0}}}, "values": {"mean_surface_energy_J_per_m2": null, "ionisation_energy_eV": null, "electron_affinity_eV": null}, "ground_state": {"method": "r²SCAN", "program": "dft", "energy_above_hull_meV_per_atom": 42, "magnetic_order": "antiferromagnetic", "kind_of_order_is_decided_in_this_method": false}, "notes_on_the_results": {"notes": ["As cut, the slab has an electric field inside, from a polar cut or from charge that passes between its sides, and it wasn't relaxed. Another termination of this face needn't have one. Such a field tilts a slab's levels, and makes its energy depend on its thickness. So its figures are unreliable, and none is given as a value.", "The remaining notes are on the crystal's structure and ground state.", "The magnetic order is undecided, since the states that were compared may fill their orbitals differently.", "Without a U, the gap in r²SCAN of a compound with moments on an open d shell can be several times too narrow."], "on_the_method": {"known_error": "None applies, since it gives no value."}}, "run_times": {"this_property": ["The learned potential PET-OMat, first guess at the structure, which DFT may not use (36 atoms): 14 s on 4 vCPUs (Intel Xeon).", "The learned potential PET-OMat, screening and relaxations of candidate slabs, 4 runs: from 71 s (at most 96 atoms, 1 face) to 13 min (at most 200 atoms, 9 faces) on 16 vCPUs, summing to 18 min.", "r²SCAN relaxation in a fixed cell, 6 runs (spin-polarised, cell with vacuum): from 1.7 min (72 atoms, 15 k-points, 6 steps) to 3.8 min (108 atoms, 10 k-points, 7 steps) on 16 vCPUs (AMD EPYC), summing to 17 min.", "r²SCAN single point, 15 runs (spin-polarised): from 16 s (36 atoms, 72 k-points) to 31 min (108 atoms, 66 k-points, cell with vacuum) on 16 vCPUs, summing to 81 min.", "r²SCAN single point with band energies, 5 runs (spin-polarised): from 10 s (36 atoms, 16 k-points, bands at 1 k-point) to 12 min (108 atoms, 18 k-points, bands at 22 k-points, cell with vacuum) on 16 vCPUs, summing to 26 min.", "HSE06 single point with band energies (36 atoms, 16 k-points, bands at 3 k-points, spin-polarised): 2.3 min on 16 vCPUs (Intel Xeon).", "HSE06 single point, 3 runs (72 atoms, 8 k-points, spin-polarised, cell with vacuum): 13 to 17 min each on 16 vCPUs, summing to 45 min.", "Together these used 51 vCPU-hours.", "These runs were for 4 cuts of its faces together."]}}